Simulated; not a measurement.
{"formula": "AgMn(SeO4)2", "space_group": "C2/m", "property": "magnetic ordering temperature, exchange couplings and magnons", "method": {"name": "r²SCAN fit to collinear orders' energies, with a classical Monte Carlo", "program": "The DFT code and UppASD 6.0.2", "known_error": "On insulators in our tests, it came within a quarter of the measured ordering temperature for 8 of 17, and was mostly too high."}, "notes": ["The couplings are from the energies of collinear orders, with the relaxed crystal held. 10 runs were made, in cells of up to 24 atoms. The k-meshes have 60 to 72 points.", "The Curie–Weiss temperature is much rougher than an ordering temperature, and can have the wrong sign where couplings compete.", "A coupling's neighbours are the number of such pairs that an atom of its first site has, on average.", "With the same couplings, quantum spins S would have mean-field and Curie–Weiss temperatures (S + 1)/S times as large as these classical ones.", "For Cr, Mn, Fe and Ni, r²SCAN's couplings are about 1.2 to 2.2 times too strong (judging by Alaei et al., arXiv:2504.15764). Classical spins order too low, which partly hides that in the temperature.", "The remaining notes are on the crystal's structure and ground state.", "r²SCAN can choose the wrong magnetic order, or give one to a crystal that really has none."], "caution": "Some of these results are doubtful; see the notes after them.", "values": {"neel_temperature_K": null, "mean_field_temperature_K": 39, "curie_weiss_temperature_K": -40, "model_keeps_the_order": true, "magnon_bandwidth_meV": 5.2, "fastest_magnon_speed_km_per_s": 4.3, "mean_spins_with_what_they_induce_μB": {"Mn": 4.0}, "chief_couplings": [{"pair": "Mn–Mn", "distance_Å": 4.87, "neighbours": 4, "spins": "half opposed", "J_meV": -0.04}, {"pair": "Mn–Mn", "distance_Å": 5.55, "neighbours": 2, "spins": "opposed", "J_meV": -5.04}, {"pair": "Mn–Mn", "distance_Å": 7.28, "neighbours": 2, "spins": "opposed", "J_meV": -0.04}, {"pair": "Mn–Mn", "distance_Å": 8.53, "neighbours": 4, "spins": "half opposed", "J_meV": -0.02}, {"pair": "Mn–Mn", "distance_Å": 9.16, "neighbours": 4, "spins": "parallel", "J_meV": 0.01}]}, "structure": {"cell": {"a": 7.993, "b": 5.551, "c": 7.284, "beta": 93.92}, "sites": [["Ag", "2a", 0, 0, 0], ["Mn", "2c", 0, 0, 0.5], ["Se", "4i", 0.3682, 0, 0.7259], ["O", "4i", 0.2342, 0, 0.5383], ["O", "4i", 0.2853, 0, 0.9217], ["O", "8j", 0.0136, 0.2566, 0.2935]], "relaxed_in": "r²SCAN", "starting_structure": "a calculated one, made by putting other elements into a structure from the Materials Project or the Crystallography Open Database and relaxing it with the learned potential PET-OMat"}, "ground_state": {"method": "r²SCAN", "program": "dft", "energy_above_hull_meV_per_atom": 67, "magnetic_order": "antiferromagnetic"}, "notes_on_the_results": {"notes": ["They are fitted to E = −Σ J e·e over pairs of unit vectors, so a positive J favours parallel spins. There are 5 couplings, out to 9.2 Å, which take in those of longer bonds. The fit has no separate term for 2 bonds within that reach. They have as many terms as there are energies, so nothing tests the fit.", "All of one atom's couplings add up to: Mn +10.2 meV. In such a sum each counts as positive where it favours this order. In the model, parallel spins lie 10 meV per spin above this order, with the structure held.", "In the model this order is stable against every small turn, so no spiral, canting or other order lies lower.", "In a classical Monte Carlo (UppASD) it orders at 4.5 K, against 39 K in mean field. Its couplings of over a twentieth of the strongest join the spins only into chains. The Monte Carlo's figure then rests on what little holds the order together, and on the shape of the sample that was simulated, so it isn't given as a value. Whether and where the real crystal orders would also depend on quantum fluctuations and on the anisotropy, which is left out.", "The magnons are from linear spin-wave theory without anisotropy. The long waves' speed in the slowest direction couldn't be settled.", "The remaining notes are on the crystal's structure and ground state.", "Without a U, the gap in r²SCAN of a compound with moments on an open d shell can be several times too narrow."]}, "run_times": {"this_property": ["r²SCAN single point, 10 runs (24 atoms, spin-polarised): from 11 s (64 k-points) to 51 s (60 k-points) on 16 vCPUs, summing to 3.2 min.", "UppASD, classical Heisenberg Monte Carlo temperature scan with the model's ground state and spin waves (2 spins and 16 couplings per cell, supercells of some thousands of spins): 13 s on 16 vCPUs (Intel Xeon).", "Together these used 55 vCPU-minutes."]}}